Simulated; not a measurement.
{"formula": "Y8RuIn2", "space_group": "C2/m", "property": "magnetic ground state among collinear orders", "method": {"name": "r²SCAN", "program": "dft", "known_error": "On metals with no moment on V to Ni or in an f shell in our tests, it told rightly whether a magnet has a net moment or is an antiferromagnet in 4 of 7, gave moments to 7 of 18 that have no magnetic order, and made weak magnets' moments several times too large. Its competing phases and elements may have used any of our builds. Put on one zero, their energies agreed within 0.13 meV per atom in nine of ten, but about one magnetic run in fifty ended in another state."}, "notes": ["The moments are spins alone, and a site's is that within a sphere whose radius is about 0.4 of its atom's shortest bond.", "A label such as Y1 counts that element's sites, in the structure's order.", "r²SCAN can give a metal moments that are too large, or that the real one lacks, and can choose the wrong order."], "caution": "Some of these results are doubtful; see the notes after them.", "values": {"magnetic_order": "antiferromagnetic", "kind_of_order_is_decided_in_this_method": true, "net_moment_μB_per_formula_unit": 0.0, "site_moments_μB": {"Y1": [0.08, -0.08], "Y2": [0.09, -0.09], "Y3": [0.25, -0.25], "In": [0.05, -0.05]}, "list_of_orders": [{"order": "parallel spins", "energy_meV_per_magnetic_atom": 0}, {"order": "the ground state's order (spins opposed in none of the Y3–Y3 pairs at 5.42 Å and all at 6.54 Å)", "energy_meV_per_magnetic_atom": 3.8}, {"order": "weak moments (0.1 μB on Y)", "energy_meV_per_magnetic_atom": 9.6}, {"order": "spins opposed in all of the Y3–Y3 pairs at 5.42 Å and all at 6.54 Å", "energy_meV_per_magnetic_atom": 14.7}]}, "structure": {"cell": {"a": 17.942, "b": 5.386, "c": 6.954, "beta": 112.86}, "sites": [["Y", "4i", 0.0927, 0, 0.4168], ["Y", "4i", 0.1446, 0, 0.9372], ["Y", "4i", 0.2995, 0, 0.7242], ["Y", "4i", 0.4879, 0, 0.2205], ["Ru", "2a", 0, 0, 0], ["In", "4i", 0.3234, 0, 0.3002]], "relaxed_in": "r²SCAN", "starting_structure": "a calculated one from the Alexandria database"}, "ground_state": {"method": "r²SCAN", "program": "dft", "energy_above_hull_meV_per_atom": 61}, "notes_on_the_results": {"notes": ["By their coarse meshes of k-points, the list's energies can be several meV off.", "Spins are parallel out to 5.52 Å, and opposed in all of the Y3–Y3 pairs at 6.71 Å and in none at 6.95 Å. The spins form (100) layers 1.6 to 6.6 Å apart, two up and two down.", "This is the lowest state found from 14 collinear starts. The list's distances and energies, per magnetic atom, are from rougher runs with fewer k-points, on the structure relaxed from parallel spins. With the two compared states relaxed and with the full k-points, this state lies 4.6 meV per magnetic atom below parallel spins. The list leaves out the state without moments, which lies at +26. The atoms that count as magnetic here are 1/4 of the Y."]}}